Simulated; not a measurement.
{"formula": "WNi6Pt2", "space_group": "P-1", "property": "orbital make-up of the electronic states", "method": {"name": "r²SCAN, with Löwdin's projections of the states", "program": "our DFT code", "known_error": "In our tests on 61 crystals, our DFT code and VASP agreed within 0.05 eV on a centre and 1 point on a share nine times in ten, but another choice of orbitals often changes a share by 10 to 60% of itself, and typically moves a centre by 0.1 eV, or by 0.3 for an early metal's d and 0.7 for a metal's p."}, "notes": ["Our DFT code projects the states on free atoms' orbitals, made orthogonal by Löwdin's method, and our own script averages over energy, so counts and shares are approximate.", "A shell's centre is the mean energy of the middle 80% of its filled states, over all its element's atoms, and its marks are the means around their 10% and 90% points. Its count includes its share of the bonds, so a formally empty shell has one too.", "Energies are from the Fermi level, and states are counted down to −12 eV, or −17 for W 5d. A shell may have gaps between its marks, so its centre is a mean and needn't be a level. Weight in a distant band can pull a mark far out, and the centre too.", "Densities of states are of both spins, and are converged to about 5%, except beside narrow peaks and in dips. Those at the Fermi level are averaged over about 0.1 eV, so beside a steep edge they take in its tail.", "The rest of the states lies in shells that aren't named, such as most elements' outer s, or in no orbital, as between the atoms. Most metals' empty p shells aren't projected on, so their neighbours' counts and shares take in part of that weight.", "These states are calculated without spin–orbit coupling, which would split Pt 5d and W 5d."], "caution": "The crystal's structure or ground state is in some doubt; see the notes after the results.", "values": {"filled_shells": {"W 5d": {"electrons_per_atom": 5.0, "centre_eV": -3.7, "lower_mark_eV": -6.1, "upper_mark_eV": -1.0}, "Ni 3d": {"electrons_per_atom": 8.8, "centre_eV": -1.98, "lower_mark_eV": -4.1, "upper_mark_eV": -0.5}, "Pt 5d": {"electrons_per_atom": 8.9, "centre_eV": -4.22, "lower_mark_eV": -6.2, "upper_mark_eV": -1.1}}, "states_at_the_fermi_level_per_eV_per_atom": 1.05, "mean_states_per_eV_per_atom_in_ranges_from_the_fermi_level": {"−1.5 to 0 eV": 1.75, "−0.3 to 0 eV": 1.21, "0 to 0.3 eV": 0.9, "0 to 1.5 eV": 0.66}, "shares_at_the_fermi_level_percent": {"Ni 3d": 73, "Pt 5d": 12, "W 5d": 7, "the rest": 8}, "states_at_the_fermi_level_per_eV_per_atom_of_its_element": {"W 5d": 0.67, "Ni 3d": 1.15, "Pt 5d": 0.57}}, "structure": {"cell": {"a": 4.496, "b": 5.734, "c": 8.937, "alpha": 75.3, "beta": 80.29, "gamma": 82.85}, "sites": [["W", "2i", 0.0022, 0.4901, 0.2443], ["Ni", "2i", 0.1104, 0.2687, 0.5218], ["Ni", "2i", 0.1151, 0.2851, 0.0267], ["Ni", "2i", 0.2298, 0.0632, 0.3056], ["Ni", "2i", 0.3242, 0.8402, 0.5813], ["Ni", "2i", 0.3356, 0.8298, 0.0803], ["Ni", "2i", 0.4465, 0.6073, 0.8686], ["Pt", "2i", 0.2108, 0.0454, 0.8091], ["Pt", "2i", 0.4373, 0.6076, 0.3579]], "relaxed_in": "r²SCAN", "starting_structure": "a calculated one from the Alexandria database"}, "ground_state": {"method": "r²SCAN", "program": "our DFT code", "energy_above_hull_meV_per_atom": 58, "magnetic_order": "ferromagnetic", "kind_of_order_is_decided_in_this_method": false}, "notes_on_the_results": {"notes": ["Within 1.5 eV of the Fermi level the density of states, per eV and atom and averaged over about 0.1 eV, is highest (2.12) at the lower end of that range. Within 1.5 eV of the Fermi level it is lowest (0.51) at +1.45 eV.", "The remaining notes are on the crystal's structure and ground state.", "The magnetic order is undecided, since the lowest states are too close to rank with confidence. DFT often gives a metal weak moments that the real one lacks, so this one's may not be real."]}, "run_times": {"this_property": ["Our DFT code, r²SCAN single point with density of states (18 atoms, 224 k-points, 1,440-point k-mesh for the density of states, spin-polarised): 13 min on 16 vCPUs (Intel Xeon)."]}}